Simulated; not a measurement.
{"series": "Ni(Cp)* → Ni* + (Cp)* (Cp is cyclopentadienyl, C5H5) on NiAl(110)", "what_changes": "the layer that covers the face", "about": "These values are gathered from the members' own records, and the series may have further members that aren't given here. A pair of members is compared in the methods that have both. The methods disagree on it if two put it in opposite orders, each by more than any stated margin, and it's otherwise too close to tell if one is within that margin. Signs are counted likewise. A percentage is null where the mean size is within the margin. Agreement between methods doesn't show that they're right.", "quantities": [{"quantity": "the top above the reactants, in eV", "methods_and_checks": ["Plane-wave PAW DFT. rev-vdW-DF2 made the structures and vibrations, from starts that learned potentials proposed, and r²SCAN+rVV10, optB88-vdW and RPBE are single points on those structures. optB88-vdW is close kin to rev-vdW-DF2, so their agreement shows little. RPBE has no dispersion, so it binds large fragments too weakly, to the slab and to each other. A star marks what is adsorbed. Energies are electronic, with no zero-point energy unless they say so. PET-MAD ran with D3 dispersion. A covered cell keeps its whole layer, and no barrier to getting through that is counted. Against 15 barriers of small molecules on Ru, Rh, Ir and NiAl, derived from measurements (three are those of functionals that match molecular beams, one of them RPBE), the mean absolute error was 0.41 eV (46% of the mean size) in rev-vdW-DF2, 0.50 (55%) in r²SCAN+rVV10, 0.35 (39%) in optB88-vdW and 0.16 (18%) in RPBE. On average rev-vdW-DF2 put the 7 from the gas 0.56 eV (77%) too low, the 5 splittings on the surface 0.29 eV (31%) too low and the 3 recombinations 0.28 eV (22%) too high. In rev-vdW-DF2, 29 differences between them of over 0.2 eV (0.87 on average) were 58% off, and 86% had the right sign. So rev-vdW-DF2 missed our pass mark (0.2 eV and 25%, with differences under 50% off and 85% right in sign). RPBE met it. Trends between faces are barely tested. No measured case had a halogen, a precursor or a large ligand, or was on Mo or a silicide. That check is of clean faces. Among spectators only two values were checked, water's binding among O on Ru and CO's barrier to burning among O on Rh (with 0.44 of a layer, against the measured 0.5), and the mean absolute error was 0.18 eV (20% of the mean size) in rev-vdW-DF2, 0.33 (37%) in r²SCAN+rVV10, 0.18 (21%) in optB88-vdW and 0.27 (30%) in RPBE. These are too few for a pass."], "members": [{"member": "none", "rev-vdW-DF2": 1.74, "r²SCAN+rVV10": 1.93, "optB88-vdW": 1.74, "RPBE": 2.07}, {"member": "I*, 2 in the cell, or 2.1 a nm²", "note": "On the lowest proposed path DFT couldn't converge this step's saddle, so the barrier is only an estimate, which may be too high or too low.", "rev-vdW-DF2": 1.64, "r²SCAN+rVV10": 1.87, "optB88-vdW": 1.56, "RPBE": 1.9}, {"member": "Al*, 12 in the cell, or 12.8 a nm²", "note": "The saddle's mode hardly changes the reacting Ni–C distance, so it's mainly another motion, such as a turn, a slide or an approach to the slab. Its own record lists doubts.", "rev-vdW-DF2": 0.99, "r²SCAN+rVV10": 1.25, "optB88-vdW": 0.97, "RPBE": 1.02}], "agreement": {"margin": 0.05, "all methods but RPBE": {"on_each_member's_sign": {"agree": 3, "disagree": 0}, "on_each_pair's_order": {"agree": 3, "disagree": 0}}, "all methods": {"on_each_member's_sign": {"agree": 3, "disagree": 0}, "on_each_pair's_order": {"agree": 3, "disagree": 0}}, "r²SCAN+rVV10 against rev-vdW-DF2": {"on_each_member's_sign": {"agree": 3, "disagree": 0}, "on_each_pair's_order": {"agree": 3, "disagree": 0}, "mean_difference": 0.227, "mean_absolute_difference_as_percent_of_the_mean_size": 15.6, "mean_absolute_difference_in_changes_between_members_as_percent_of_their_mean_size": 9.3}, "optB88-vdW against rev-vdW-DF2": {"on_each_member's_sign": {"agree": 3, "disagree": 0}, "on_each_pair's_order": {"agree": 3, "disagree": 0}, "mean_difference": -0.0333, "mean_absolute_difference_as_percent_of_the_mean_size": 2.3, "mean_absolute_difference_in_changes_between_members_as_percent_of_their_mean_size": 10.7}, "RPBE against rev-vdW-DF2": {"on_each_member's_sign": {"agree": 3, "disagree": 0}, "on_each_pair's_order": {"agree": 3, "disagree": 0}, "mean_difference": 0.207, "mean_absolute_difference_as_percent_of_the_mean_size": 14.2, "mean_absolute_difference_in_changes_between_members_as_percent_of_their_mean_size": 40.0}}}]}